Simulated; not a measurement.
{"formula": "Cs2AlPu3O12", "space_group": "R-3m", "property": "refractive index and optical absorption", "method": {"name": "r²SCAN by independent particles, moved to HSE06's gap, without excitons, local fields, phonons or spin–orbit coupling", "program": "dft", "known_error": "We have no test on magnets, and in our tests on 54 other crystals with direct gaps over 1.2 eV, it missed the refractive index measured below the gap by 3% on average."}, "notes": ["Spin–orbit coupling, which is left out, splits a partly filled f shell, and may change the gap and this spectrum markedly.", "The onsets share the error of HSE06's gap. We have no test on such magnets, and in our tests on four magnetic dioxides of actinides HSE06 missed the measured gap by 0.3 eV on average.", "The remaining notes are on the crystal's structure and ground state.", "A partly filled 5f shell has several states in r²SCAN, and a calculation can end in one that is up to 0.1 eV per atom above the lowest, with another gap and another ranking of the magnetic orders.", "r²SCAN puts the filled 5f levels of plutonium too high and the empty ones too low, so the real gap may be much wider than r²SCAN's, as it was by 1.5 to 2 eV in our tests of three dioxides.", "With spin–orbit coupling a gap in r²SCAN is usually too narrow, so it needn't be nearer the real one than the gap without.", "r²SCAN can choose the wrong magnetic order, or give one to a crystal that really has none."], "caution": "Some of these results are doubtful; see the notes after them.", "structure": {"cell": {"a": 7.81, "c": 17.053}, "sites": [["Cs", "6c", 0, 0, 0.3733], ["Al", "3a", 0, 0, 0], ["Pu", "9d", 0.5, 0, 0.5], ["O", "18h", 0.1165, 0.8835, 0.9378], ["O", "18h", 0.1275, 0.8725, 0.1969]], "relaxed_in": "r²SCAN", "starting_structure": "a calculated one from the Alexandria database"}, "values": {"refractive_index_at_long_wavelengths": 2.17, "electronic_permittivity": 4.73, "refractive_index_at_589_nm": 2.35, "refractive_index_at_589_nm_by_polarisation": {"across c": 2.41, "along c": 2.22}, "birefringence_at_long_wavelengths": 0.161, "birefringence_at_589_nm": 0.317, "abbe_number": null, "onset_of_direct_absorption_at_1_per_μm_eV": 2.62, "onset_above_band_gap_eV": 0.02, "onset_of_direct_absorption_at_10_per_μm_eV": 2.68, "direct_absorption_at_589_nm_per_μm": 0, "efficiency_of_an_ideal_solar_cell_0.5_μm_thick_by_direct_absorption_percent": 10.3}, "ground_state": {"method": "r²SCAN", "program": "dft", "energy_above_hull_meV_per_atom": 65, "magnetic_order": "ferrimagnetic", "kind_of_order_is_decided_in_this_method": false}, "notes_on_the_results": {"notes": ["Every transition is moved up by 1.61 eV, which makes the least direct gap 2.60 eV, as in HSE06. That is also its band gap.", "The transition across r²SCAN's least direct gap, at Γ, is forbidden or nearly so: its Kane energy 2|p|²/m is under 0.01 eV. The first transition at that point whose mean Kane energy is 1 eV or more lies 2.90 eV higher. But absorption is strong just above that gap, so the transition across the least direct gap doesn't describe the edge.", "Some polarisation reaches 1 per μm at 2.61 eV, and at 3.28 eV all of them do, a spread of 0.67 eV. By axis, it is first reached at 2.62 eV across c and 3.28 eV along c.", "Up to 10 eV, the mean ε₂, smoothed by 0.1 eV, has peaks of 2.7 at 2.8 eV, 3.8 at 4.1 eV and 4.6 at 7.0 eV.", "The mean index rises by 0.3049 from 656 to 486 nm, for an Abbe number of 4.4, which doesn't count, since the crystal absorbs at or near those wavelengths.", "Sunlight (AM1.5G) offers 5.1 mA/cm² above the band gap of 2.60 eV, of which a film 500 nm thick on a mirror, with no reflection at its front, absorbs 4.9. With only the radiative loss of a perfect absorber with that gap, a film's efficiency would be 10.3%. That is as uncertain as the absorption near the edge.", "The shift exceeds the gap that it corrects, so the strength of the absorption near the edge is uncertain. Where that absorption is strong, the index is uncertain too, even at long wavelengths. In a magnet one shift for all transitions is crude, and those within an ion's own shell, which colour many such crystals, are missing. Its magnetic order, with its orbitals, has less symmetry than the given structure, and so adds to any difference between polarisations. Domains, or warmth, would average that part out. With Pu, spin–orbit coupling could lower the edge by anything from almost nothing to about 1.2 eV, and no value from this spectrum is corrected for that. If p, d or f levels of Pu form a band edge, spin–orbit coupling mixes them, which can brighten a weak or forbidden transition, though not one that parity forbids, and can shrink the spread between polarisations. r²SCAN misplaces the f levels of Pu, so the transitions from or to them are unreliable.", "The order of its spins splits polarisations that the given structure makes alike, so the spread of the onsets is unsure, and the birefringence may owe something to that order.", "The remaining notes are on the crystal's structure and ground state.", "The ground state's moments on plutonium are the spins alone, without the orbital moments that spin–orbit coupling brings. The real moments on plutonium, and their order, may be quite different, or they may vanish.", "In its magnetic order, a distortion strains the crystal by up to 0.6% and shifts atoms by up to 0.09 Å, which is averaged out in the structure that is given."]}, "run_times": {"this_property": ["HSE06 single point with band energies, 2 runs (18 atoms, 3×3×3 k-mesh, bands at 6 k-points, spin-polarised): 4.0 to 4.7 min each on 16 vCPUs (Intel Xeon).", "PBEsol+U single point, 2 runs (18 atoms, 2×2×2 k-mesh, spin-polarised): 21 to 32 s each on 4 vCPUs (Intel Xeon).", "PBEsol+U search for the lowest filling of the orbitals (18 atoms, 2×2×2 k-mesh, spin-polarised, light settings): 92 s on 4 vCPUs (Intel Xeon).", "r²SCAN single point with independent-particle optics, 2 runs (18 atoms, 5×5×5 k-mesh, spin-polarised): 60 s (1 k-point for the optics, 61 empty bands) and 11 min (97 empty bands, k·p interpolation between the k-points) on 16 vCPUs (Intel Xeon).", "Together these used 5.6 vCPU-hours."]}}